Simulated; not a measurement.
{"formula": "CuMg2GaS4", "space_group": "I-42m", "property": "point defect", "of": {"defect": "Mg on Cu's site"}, "method": {"name": "r²SCAN supercell at one k-point, searched from several starting structures in PBEsol, corrected for its size, and set against HSE06's band edges", "program": "VASP 6.6.1, with our DFT code for the band edges and the permittivity, and pydefect 0.10.1 for the correction", "known_error": "This sort of defect wasn't checked systematically, but donors' levels deeper than 0.1 eV were 0.4 eV from measured ones on average, and anion vacancies' 0.6 eV; formation energies were 0.5 eV off for Schottky and Frenkel pairs, nearly all in halides, and a like calculation of neutral oxygen vacancies was 0.8 eV off."}, "notes": ["Charges from +1 to −1 were calculated, in a supercell of 48 atoms whose images lie 10.3 Å apart. There, at one mean-value k-point, away from Γ, VASP relaxed twelve defect structures with PBEsol, and then, with r²SCAN, the best at each charge that the defect held. A relaxation stops, often at its first step in the second functional, once it is predicted to gain under 4 meV more in the first or 8 meV in the second, and that gain is counted. One that runs out of steps may have up to 50 meV left. The size correction (after Kumagai and Oba) uses a static permittivity of 7.5 to 7.7 by axis.", "The remaining notes are on the crystal's structure and ground state.", "r²SCAN puts Cu's and Ag's filled d levels too high, so such a compound's gap is typically 0.6 to 1.1 eV too narrow, and can close."], "caution": "Some of these results are doubtful; see the notes after them.", "structure": {"cell": {"a": 5.494, "c": 10.919}, "sites": [["Cu", "2a", 0, 0, 0], ["Mg", "4d", 0, 0.5, 0.25], ["Ga", "2b", 0, 0, 0.5], ["S", "8i", 0.2464, 0.2464, 0.384]], "relaxed_in": "r²SCAN", "starting_structure": "a calculated one, made by putting other elements into a structure from the Materials Project or the Crystallography Open Database and relaxing it with the learned potential PET-OMat"}, "values": {"host_band_gap_eV": 2.96, "stable_charges": null, "transition_levels": [{"charges": "+1/0", "above_valence_band_eV": null, "below_conduction_band_eV": null}, {"charges": "0/-1", "above_valence_band_eV": null, "below_conduction_band_eV": null}], "formation_energy_with_fermi_level_at_valence_band_top_eV": {"+1": -1.31, "0": null, "-1": 4.24}, "formation_energy_with_fermi_level_in_mid_gap_eV": 0.17, "growth_for_these_energies": {"favours_the_defect": "most", "chemical_potentials_from_elements_at_0_K_eV": {"Mg": -2.1, "Cu": -0.04}, "in_equilibrium_with": ["the phases into which the crystal would decompose, in its place", "solid MgS from the Materials Project", "solid CuGaS₂ from the Materials Project", "solid GaS from the Materials Project"]}, "opposite_growth": {"chemical_potentials_from_elements_at_0_K_eV": {"Mg": -3.35, "Cu": -0.66}, "in_equilibrium_with": ["the phases into which the crystal would decompose, in its place", "solid MgS from the Materials Project", "solid CuGaS₂ from the Materials Project", "solid Cu₂GaS₃ from Alexandria"], "adds_to_formation_energy_eV": 0.64}, "unpaired_electrons": {"+1": 0, "0": 1, "-1": 0}}, "ground_state": {"method": "r²SCAN", "program": "our DFT code", "energy_above_hull_meV_per_atom": 38, "magnetic_order": "none"}, "notes_on_the_results": {"notes": ["Aligned by the mean electrostatic potential, HSE06's valence-band top lies 0.77 eV below r²SCAN's, and its conduction-band bottom 0.13 eV above r²SCAN's, whose gap is 2.06 eV with the supercell's settings. Unless it is said below, a deep level stays put while those edges move, so its depth changes by that edge's shift.", "At a charge of +1, it has 4 S at 2.44 Å, where Cu had 4 S at 2.34 Å. At a charge of −1, it has 4 S at 2.43 to 2.53 Å and 1 Ga at 2.79 Å, where Cu had 4 S at 2.34 Å, and one Ga atom has moved 1.3 Å towards the defect's site. At a charge of 0 the defect has the localised electron. 39% of its orbital is on one Ga, with 42% in all on four S nearby. The Ga's 4 bonds to S, of 2.28 to 2.33 Å, lengthen by between 0.15 and 0.19 Å.", "These energies put the crystal 38 meV per atom above its competing phases of other formulas, so it is taken as level with them, which narrows the chemical potentials' range or fixes them.", "The following capture's numbers are only for information, and aren't settled, since the energy of one of its two charges isn't. At a charge of 0 the defect can capture a hole from the valence-band top, which frees 2.69 eV. The atoms then move, by 2.3 amu^½ Å in mass-weighted distance, and give 0.66 eV to phonons, so the emission peaks at 2.03 eV. Of that relaxation, 0.09 eV is the correction for the cell's size, mostly for the ions' polarisation beyond it. The motion and its forces are only those within the cell. By the forces that set off that motion, the phonons' mean energy is 34 meV, and so the Huang–Rhys factor is 19. That makes the band 0.35 eV wide at half its height in the cold, and 0.47 eV at 300 K. The two states' parabolas cross 1.6 eV up, which is the classical barrier to capture without light. Any error in HSE06's gap passes into these energies.", "At a charge of −1 at least one starting structure didn't settle, or rearranged the whole cell, and is left out.", "At a charge of 0 the electron is loosely trapped. In our tests such ones came out up to 1.1 eV deeper than in HSE06, so that charge's energy and levels aren't settled.", "These numbers aren't settled, and are only for information. The charges that came out stable are +1, 0 and −1. With the Fermi level at the valence-band top, the formation energy came out at 1.38 eV at a charge of 0. A localised carrier's energy is from an orbital of the distorted cell without it, and moves with its band edge from r²SCAN to HSE06. Counted from the valence-band top, the runs put the level (+1/0) at 2.69 eV and the level (0/−1) at 2.86 eV.", "With the Fermi level less than 1.31 eV above the valence-band top its energy is below zero, so it would form until it had pushed the Fermi level back.", "Only the nearest neighbours are listed, so longer bonds may be left out. HSE06 often makes so wide a gap too narrow, by a few tenths of an eV or, in the widest, by over 2 eV, so levels may lie further from one edge or both than is given, and one just inside the true gap may be missed. The edges' error also passes into the formation energies of charged states, and of those with a shallow or localised carrier."]}, "run_times": {"this_property": ["Our DFT code, r²SCAN single point (8 atoms, 75 k-points): 9 s on 4 vCPUs (Intel Xeon Platinum 8124M).", "Our DFT code, HSE06 single point with band energies (8 atoms, 75 k-points, bands at 2 k-points): 36 s on 16 vCPUs (AMD EPYC).", "Our DFT code, r²SCAN single point with band energies (8 atoms, 147 k-points, bands at 4 k-points): 6 s on 4 vCPUs (Intel Xeon 6975P-C).", "Our DFT code, r²SCAN DFPT Γ-point phonons, permittivity and Born charges with their ground state (8 atoms, 5×5×5 k-mesh, further k-points of its own for the field's response): 28 s on 16 vCPUs (AMD EPYC).", "pydefect, finite-size charge corrections, 15 runs: 2 to 4 s each on 4 vCPUs (AMD EPYC), summing to 38 s.", "Its runs, timed or not, include those on the perfect crystal, and any on an element, but not those behind its hull of competing phases."]}}